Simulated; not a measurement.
{"property": "how strain changes a hop's barrier", "host": "bcc W", "formula": "W", "defect": "an interstitial F", "symbol": "F_i", "method": "Plane-wave PAW DFT, in a supercell of 128 sites with 4×4×4 k-points, Methfessel–Paxton smearing of 0.2 eV and the defect's own symmetry, at 0 K and without vibrations, dispersion or spin–orbit coupling. The starts are the lowest form and the highest saddle of the lowest path for long-range travel that a search with elastic bands had found in r²SCAN, without strain and with an older build. PBEsol relaxed the atoms to 0.005 eV/Å without strain, and to 0.01 at each strain of the series. The saddle, to twice those forces, came from a minimum-mode search on 2×2×2 k-points that tested its curvature and order once but not its ends, and was mostly followed by relaxations across that mode and our own Newton steps along it. r²SCAN and RPBE each moved the atoms again, without strain. Each method has its own lattice and elastic constants, and its cutoff's middle is 510 eV in PBEsol, 570 eV in r²SCAN and 510 eV in RPBE. Each relaxed cell was searched for lower electronic states of that symmetry. A strained one starts from the unstrained structure and magnetic order, so another form may come lower under strain. Dipoles come from the stress less the perfect supercell's, averaged over the defect's own symmetry.", "known_error": "This kind missed its check against measurements. The main methods missed five measured migration volumes, all small and four of them in metals, by 93% of their mean size on average, and one in its sign. PBEsol came within 15% on average of ten activation volumes of diffusion in Cu, Ag, Au and Al, but those are mostly the vacancy's formation. Five interstitials' anisotropies at rest in bcc metals came within 4% on average, though four were measured only as one range. No compound or saddle's anisotropy was checked. The k-mesh suits the barrier and the migration volume, in which its error mostly cancels, but is coarse for each state's own relaxation volume and dipole. ", "definitions": "Strain and stress are positive in tension. The conventional cell's a lies along x and its b in the plane of x and y, and tensors are listed as xx, yy, zz, yz, xz and xy. The elastic dipole is minus the formation energy's slope in the strain, with the atoms' chemical potentials fixed. The relaxation volume is that energy's slope in the pressure, where 1 Å³ is 6.24 meV/GPa. It's the crystal's change of volume at a fixed number of sites. An atom's listed neighbours are only its nearest, and may leave out bonds that are over about a tenth longer. The barrier is the saddle's energy over the lowest form's, which needn't lie beside it, and leaves out the defect's formation. The migration dipole is the saddle's less the mean over the lowest form's orientations, and a positive migration volume means that pressure raises the barrier. Under biaxial strain the crystal is a film on the named plane with a free face, and under uniaxial stress a bar along the named direction with free sides, both by linear elasticity. Slopes are for the printed orientation under each equivalent plane or direction. The series takes at each sign the one that lowers the energy most, as if the defect could turn, and does so for the form and the saddle separately, so it gives the easiest copy of this hop, which needn't be enough for long-range travel. The barrier's slopes hold only while a strain splits the lowest form's orientations by less than kT.", "notes": [], "host_crystal": {"space_group": "Im-3m", "a_b_c_Å": {"PBEsol": [3.154, 3.154, 3.154], "r²SCAN": [3.169, 3.169, 3.169], "RPBE": [3.197, 3.197, 3.197]}, "volume_per_atom_Å3": {"PBEsol": 15.69, "r²SCAN": 15.91, "RPBE": 16.34}, "bulk_modulus_GPa": {"PBEsol": 323, "r²SCAN": 319, "RPBE": 293}, "elastic_constants_in_PBEsol_GPa": {"C11": 549, "C12": 209, "C44": 149}}, "lowest_form": {"structure_in_PBEsol": {"point_group_within_0.04_Å": "-42m", "in_words": "One F lies between the sites, with 4 W at 2.01 Å.", "nearest_atoms_Å": ["F 0.00 0.00 0.00", "W 1.80 0.00 0.89", "W -1.80 0.00 0.89", "W 0.00 1.80 -0.89", "W 0.00 -1.80 -0.89"]}, "Bader_charges_and_volumes_in_PBEsol": "F -0.84 e and 6.8 Å³", "elastic_dipole_eV": {"PBEsol": [21.4, 21.4, 22.8, 0.0, 0.0, 0.0], "r²SCAN": [21.6, 21.6, 23.0, 0.0, 0.0, 0.0], "RPBE": [21.2, 21.2, 22.9, 0.0, 0.0, 0.0]}, "relaxation_volume_Å3": {"PBEsol": 10.9, "r²SCAN": 11.1, "RPBE": 11.9}}, "saddle": {"structure_in_PBEsol": {"point_group_within_0.04_Å": "mm2", "in_words": "One F lies between the sites, with 3 W at 1.97 to 2.02 Å and 2 W at 2.37 Å. The host's other largest moves are W by 0.31 Å and W by 0.31 Å.", "nearest_atoms_Å": ["F 0.00 0.00 0.00", "W -0.42 1.87 -0.42", "W -0.42 -1.87 -0.42", "W 1.43 0.00 1.43", "W -2.00 0.00 1.25", "W 1.25 0.00 -2.00"]}, "Bader_charges_and_volumes_in_PBEsol": "F -0.84 e and 6.9 Å³", "elastic_dipole_eV": {"PBEsol": [19.6, 27.6, 19.6, 0.0, 4.7, 0.0], "r²SCAN": [19.4, 28.3, 19.4, 0.0, 4.6, 0.0], "RPBE": [19.9, 26.9, 19.9, 0.0, 4.3, 0.0]}, "relaxation_volume_Å3": {"PBEsol": 11.1, "r²SCAN": 11.2, "RPBE": 12.2}}, "hop": {"largest_moves_between_its_ends": "F by (0.8, 0.0, -0.8) Å", "barrier_eV": {"PBEsol": 0.36, "r²SCAN": 0.37, "RPBE": 0.33}, "migration_dipole_eV": {"PBEsol": [-2.3, 5.7, -2.3, 0.0, 4.7, 0.0], "r²SCAN": [-2.7, 6.2, -2.7, 0.0, 4.6, 0.0], "RPBE": [-1.8, 5.1, -1.8, 0.0, 4.3, 0.0]}, "migration_volume_Å3": {"PBEsol": 0.2, "r²SCAN": 0.1, "RPBE": 0.3}, "slopes_of_the_barrier": {"meV_per_%_of_biaxial_strain": {"(1 1 0), (1 -1 0), (0 1 -1), (0 1 1)": {"PBEsol": 20, "r²SCAN": 23, "RPBE": 15}, "(1 0 -1)": {"PBEsol": -140, "r²SCAN": -140, "RPBE": -125}, "(1 0 1)": {"PBEsol": 34, "r²SCAN": 26, "RPBE": 29}}, "meV_per_%_of_strain_under_uniaxial_stress": {"[1 0 0], [0 0 1]": {"PBEsol": 32, "r²SCAN": 36, "RPBE": 27}, "[0 1 0]": {"PBEsol": -69, "r²SCAN": -76, "RPBE": -62}}}, "classical_rates_with_an_assumed_prefactor_of_1e13_per_s": {"at_400_°C": {"log10_of_hops_per_s": {"PBEsol": 10.3, "r²SCAN": 10.3, "RPBE": 10.5}, "factor_at_1_GPa_of_pressure": {"PBEsol": 0.98, "r²SCAN": 0.98, "RPBE": 0.97}, "range_of_the_methods_in_decades": 0.3}}}, "agreement_of_the_methods": "Each of the defect's volumes and slopes has 3 methods. Of the 7 that aren't close to zero, they agree on every sign, and their range is a median 19% of the largest size.", "series_in_PBEsol": {"hydrostatic_pressure": {"volume_change_%": [-1.5, 0.0, 1.5], "pressure_GPa": [5.0, 0.0, -4.67], "lowest_form": {"mean_distance_from_F_to_its_4_nearest_W_Å": [1.997, 2.008, 2.02]}, "saddle": {"mean_distance_from_F_to_its_3_nearest_W_Å": [1.974, 1.985, 1.996]}, "barrier_eV": [0.365, 0.36, 0.354]}, "biaxial_strain_on_(1 1 0)_unless_another_is_named": {"strain_%": [-2.0, -1.0, 0.0, 1.0, 2.0], "stress_GPa": [-12.59, -5.97, 0.0, 5.35, 10.14], "volume_change_per_unit_strain": 1.17, "lowest_form": {"plane": ["(1 0 -1)", "(1 0 -1)", null, "(1 1 0)", "(1 1 0)"], "mean_distance_from_F_to_its_4_nearest_W_Å": [1.996, 2.001, 2.008, 2.017, 2.028]}, "saddle": {"plane": ["(1 0 1)", "(1 0 1)", null, "(1 0 -1)", "(1 0 -1)"], "mean_distance_from_F_to_its_3_nearest_W_Å": [1.977, 1.98, 1.985, 2.003, 2.021]}, "barrier_eV": [0.291, 0.328, 0.36, 0.248, 0.167]}, "uniaxial_stress_along_[1 0 0]_unless_another_is_named": {"strain_%": [-1.0, 0.0, 1.0], "stress_GPa": [-4.46, 0.0, 4.21], "volume_change_per_unit_strain": 0.45, "lowest_form": {"direction": ["[1 0 0]", null, "[0 0 1]"], "mean_distance_from_F_to_its_4_nearest_W_Å": [2.005, 2.008, 2.011]}, "saddle": {"direction": ["[1 0 0]", null, "[0 1 0]"], "mean_distance_from_F_to_its_3_nearest_W_Å": [1.985, 1.985, 1.994]}, "barrier_eV": [0.334, 0.36, 0.306]}}, "run_times": ["PBEsol relaxation and search for lower states of the perfect supercell, in the DFT code (128 atoms): 93 s on 32 vCPUs (AMD EPYC).", "PBEsol relaxation and search for lower states, in the DFT code (129 atoms): 556 s on 32 vCPUs (AMD EPYC).", "PBEsol relaxations and searches for lower states under strain of the perfect supercell, in the DFT code, 7 runs (128 atoms): 270 to 1,079 s each on 32 vCPUs (AMD EPYC, Intel Xeon).", "PBEsol relaxations and searches for lower states under strain, in the DFT code, 3 runs (129 atoms): 1,178 to 4,474 s each on 32 vCPUs (AMD EPYC, Intel Xeon).", "PBEsol relaxations and searches for lower states under strain, in the DFT code, in which at least one calculation stopped for want of memory (129 atoms): 904 s on 32 vCPUs (AMD EPYC).", "PBEsol saddle search, in the DFT code (129 atoms): 857 s on 32 vCPUs (AMD EPYC).", "PBEsol saddle search and search for lower states, in the DFT code (129 atoms): 889 s on 32 vCPUs (AMD EPYC).", "PBEsol saddle searches and searches for lower states under strain, in the DFT code, 3 runs (129 atoms): 1,423 to 3,323 s each on 32 vCPUs (AMD EPYC).", "r²SCAN relaxation and search for lower states of the perfect supercell, in the DFT code (128 atoms): 129 s on 32 vCPUs (AMD EPYC).", "r²SCAN relaxation and search for lower states, in the DFT code (129 atoms): 711 s on 32 vCPUs (AMD EPYC).", "r²SCAN saddle search and search for lower states, in the DFT code (129 atoms): 1,041 s on 32 vCPUs (AMD EPYC).", "RPBE relaxation and search for lower states of the perfect supercell, in the DFT code (128 atoms): 123 s on 32 vCPUs (AMD EPYC).", "RPBE relaxation and search for lower states, in the DFT code (129 atoms): 307 s on 32 vCPUs (AMD EPYC).", "RPBE saddle search and search for lower states, in the DFT code (129 atoms): 812 s on 32 vCPUs (AMD EPYC)."]}